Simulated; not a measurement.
{"formula": "Ra2Mg3H10", "space_group": "C2/m", "property": "relaxed structure and formation energy", "method": {"name": "r²SCAN", "program": "dft", "known_error": "On compounds other than oxides and halides in our tests, it missed measured formation enthalpies by 0.06 eV per atom and volumes by 1.6% on average."}, "notes": ["A learned potential took the relaxation's first steps, and DFT finished it. No distortion of lower symmetry was looked for, except any that an order of spins or orbitals brings, so the crystal may be unstable against one.", "The values with spin–orbit coupling rest on a further run, with no atom moved. All the others leave it out.", "The hull is built from a list of measured and predicted phases of these elements, in the same method. Most of those were relaxed by a learned potential and then loosely by DFT, which in a few left the potential's cell as it was.", "The formation energy leaves out zero-point energy, which matters with so much hydrogen.", "A label such as Ra1 counts that element's sites, in the structure's order.", "The formation energy is relative to bcc Ra, hcp Mg and H₂ molecules.", "Our list of phases has no other structure of this formula, so none was compared.", "Nearly all the compounds of Ra from which the hull is built are copies of like elements' compounds, so a missing competing phase is likelier than usual.", "Radium has no stable isotope, so this crystal is radioactive.", "The gap in r²SCAN is typically 20 to 30% too narrow, by our tests."], "values": {"formation_energy_eV_per_atom": -0.431, "energy_above_hull_meV_per_atom": 0, "cohesive_energy_eV_per_atom": 2.53, "band_gap_eV": 3.65, "gap_is_direct": false, "least_direct_gap_eV": 4.01, "density_g_per_cm3": 4.41, "volume_Å3_per_atom": 13.44, "magnetic_order": "none", "formation_energy_with_spin_orbit_eV_per_atom": -0.431, "band_gap_with_spin_orbit_eV": 3.65, "least_direct_gap_with_spin_orbit_eV": 4.0, "dimensions_of_bonding": 3, "is_polar": false, "nearest_neighbours_Å": {"Mg–H": 1.89, "Ra–H": 2.71}, "neighbours": {"Ra1": "12 H at 2.75 to 3.02 Å [RaH₁₂ cuboctahedron]", "Ra2": "13 H at 2.71 to 3.24 Å", "Mg1 and Mg2": "6 H at 1.92 to 2.06 Å [MgH₆ octahedron, angles 83 to 103°]", "Mg3": "6 H (2 at 1.89, 3 at 1.99 and 1 at 2.30 Å) [MgH₆ octahedron, uneven bonds, angles 77 to 101°]", "H1": "2 Mg at 2.06 Å (180° apart) and 4 Ra (2 at 3.02 and 2 at 3.14 Å)", "H2": "2 Mg at 1.99 Å (101° apart) and 2 Ra at 2.77 Å", "H3": "2 Mg at 1.97 Å (97° apart) and 2 Ra at 2.92 and 3.18 Å", "H4": "1 Mg at 1.93 Å and 4 Ra (1 at 2.79, 2 at 3.01 and 1 at 3.24 Å)", "H5": "2 Mg at 1.95 and 2.30 Å (171° apart) and 3 Ra (1 at 2.94 and 2 at 2.99 Å)", "H6": "3 Mg (1 at 1.99 and 2 at 2.00 Å)", "H7": "2 Mg at 1.92 Å (128° apart) and 2 Ra at 2.80 Å", "H8": "1 Mg at 1.89 Å and 3 Ra (1 at 2.71, 1 at 2.75 and 1 at 2.83 Å)"}, "shortest_distances_of_other_pairs_Å": {"Mg–Mg": 2.94, "Ra–Mg": 3.64}, "lowest_mixture_of_other_formulas": [{"formula": "Ra6Mg7H26", "space_group": "Immm", "share_of_atoms": 0.867, "formation_energy_eV_per_atom": -0.449, "structure_is_by_analogy": true}, {"formula": "MgH2", "space_group": "P4_2/mnm", "share_of_atoms": 0.133, "formation_energy_eV_per_atom": -0.265, "structure_is_from": "the Materials Project"}], "energy_above_that_mixture_meV_per_atom": -6}, "structure": {"cell": {"a": 18.17, "b": 5.933, "c": 8.066, "beta": 111.96}, "sites": [["Ra", "4i", 0.114, 0, 0.7249], ["Ra", "4i", 0.2128, 0, 0.303], ["Mg", "4g", 0, 0.2475, 0], ["Mg", "4i", 0.3272, 0, 0.9908], ["Mg", "4i", 0.4281, 0, 0.5573], ["H", "4e", 0.25, 0.25, 0], ["H", "4h", 0, 0.2876, 0.5], ["H", "4i", 0.0244, 0, 0.1743], ["H", "4i", 0.2694, 0, 0.7349], ["H", "4i", 0.3649, 0, 0.2514], ["H", "4i", 0.4766, 0, 0.8235], ["H", "8j", 0.108, 0.2471, 0.0149], ["H", "8j", 0.1479, 0.2678, 0.4836]], "relaxed_in": "r²SCAN", "before_relaxation": {"source": "a guess, made by putting other elements into another crystal's structure, with its cell estimated from like compounds, by learned potentials and a fit to DFT's volumes", "space_group": "C2/m", "cell": {"a": 18.331, "b": 5.983, "c": 8.066, "beta": 112.14}, "sites": [["Ra", "4i", 0.1138, 0, 0.7229], ["Ra", "4i", 0.2153, 0, 0.3066], ["Mg", "4g", 0, 0.2464, 0], ["Mg", "4i", 0.3286, 0, 0.9884], ["Mg", "4i", 0.4329, 0, 0.5679], ["H", "4e", 0.25, 0.25, 0], ["H", "4h", 0, 0.2918, 0.5], ["H", "4i", 0.0221, 0, 0.1728], ["H", "4i", 0.2702, 0, 0.7295], ["H", "4i", 0.3674, 0, 0.251], ["H", "4i", 0.4808, 0, 0.8293], ["H", "8j", 0.1081, 0.2488, 0.02], ["H", "8j", 0.1438, 0.2716, 0.4768]]}}, "notes_on_the_results": {"notes": ["Through its 12 H, Ra1 shares faces with 4 Ra and 5 Mg, edges with 1 Ra and 2 Mg, and corners with 5 Ra and 2 Mg. Through its 13 H, Ra2 shares faces with 6 Ra and 4 Mg, edges with 2 Mg, and corners with 5 Ra and 3 Mg. Through its 6 H, Mg1 shares edges with 4 Ra and 2 Mg, and corners with 4 Mg (Mg–H–Mg 128 to 131°). Through its 6 H, Mg2 shares faces with 6 Ra, and corners with 1 Ra and 5 Mg (Mg–H–Mg 128 to 180°). Through its 6 H, Mg3 shares faces with 3 Ra, an edge with 1 Mg, and corners with 4 Ra and 3 Mg (Mg–H–Mg 131 to 171°).", "The relaxed crystal is itself among the listed phases, one built by analogy with a form of Ba₂Mg₃H₁₀.", "No moments survive from a start with parallel spins.", "The band gap is indirect, from a point near k = (1, 0.33, 0) to the zone-boundary point k = (1, 0, −0.5). The least direct gap lies at the zone-boundary point k = (1, 0, −0.5). Here k is in the reciprocal axes of the conventional cell."]}, "run_times": {"relaxation_and_ground_state": ["The learned potential PET-MAD, first guess at the structure, which DFT may not use (30 atoms): 10 s on 4 vCPUs (Intel Xeon).", "r²SCAN single point, 2 runs (30 atoms): 14 s (120 k-points) and 24 s (24 k-points, spin-polarised) on 16 vCPUs (Intel Xeon).", "r²SCAN single point (30 atoms, 16 k-points): 20 s on 4 vCPUs (Intel Xeon).", "r²SCAN relaxation (30 atoms, 24 k-points, 7 steps): 48 s on 16 vCPUs (Intel Xeon).", "r²SCAN single point with band energies, 2 runs (30 atoms, 24 k-points): 13 s (bands at 25 k-points) and 27 s (bands at 76 k-points) on 16 vCPUs (Intel Xeon).", "r²SCAN+SOC single point with band energies (30 atoms, 16 k-points, bands at 11 k-points): 75 s on 16 vCPUs (Intel Xeon).", "Together these used 56 vCPU-minutes."]}}